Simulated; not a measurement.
{"step": "SiCl2N(C(CH3)(NCH3))(CH3)* → Me-amd* + SiCl2*", "abbreviations": {"Me-amd": "N,N'-dimethylacetamidinate, C4H9N2"}, "face": "ScSi(010)", "about": "Part of a network of reactions for the thermal atomic layer deposition of ScSi on itself. The slab was cut from the crystal at rev-vdW-DF2's lattice (a = 3.975, b = 9.870, c = 3.658 Å), and is 7.6 Å thick, with its lowest 50% of atoms held and Sc and Si outermost. In rev-vdW-DF2 it had the lowest surface energy of 26 endings of 9 low-index faces that aren't polar, each in its smallest cell, at chemical potentials midway between those of the film's equilibria with its two neighbouring solids. In rev-vdW-DF2's tests of this slab with Cl, CO and an adatom, a finer k-mesh than the energies' moved an energy of adsorption by up to 0.01 eV (0.6%), a wider cell (where the site was the same) by 0.007 eV (0.3%), and more held layers by 0.02 eV (1.1%), where the percentages are of those energies' mean size. Its low work function can bring the program's warning of density in the vacuum, but 7.5 Å more vacuum moved the energies of HN(CH₃)₂, CH₃ and Br by at most 0.001 eV (0.1% of their binding).", "method": "Plane-wave PAW DFT in our DFT code. rev-vdW-DF2 made the structures and vibrations, from starts that learned potentials proposed, and r²SCAN+rVV10, optB88-vdW and RPBE are single points on those structures. optB88-vdW is close kin to rev-vdW-DF2, so their agreement shows little, and RPBE has no dispersion, so it binds large fragments too weakly. A star marks what is adsorbed. Each fragment is alone in its cell on a clean face, where a film that grows is crowded and rough. Energies are electronic, with no zero-point energy unless they say so. The slab is Sc32Si32, with its lowest 32 atoms held, in a cell of 1.16 nm² by 25 Å, with a dipole correction. Its k-mesh is 2×2 shifted for structures and 3×3 for energies, which are extrapolated from a Gaussian smearing of 0.2 eV. Each energy had a search for lower electronic states. rev-vdW-DF2's also tested for a magnet, and the other methods have spin only where it found one. Wavenumbers are with the slab held still, so by the reduced mass the stretch of a bond to one of its atoms is too low, by up to about half where that atom is much the lighter. Reactants and products are each at their lowest found, and apart, from runs that aren't among those timed here. Atoms count as bonded within 1.22 times the sum of their covalent radii plus 0.1 Å, and hollows of different stacking aren't told apart.", "search": "The learned potential PET-MAD began 18 scans and 40 guesses with the bonds half made, and refined the lowest, which it also tried at 24 other places. Another learned potential climbed from 32 copies of the lowest tops. DFT tried 2 of the lowest paths, and a lower one may exist. Moves between sites and conformers are taken to be faster than the step. One calculator jumped between all these structures, which is the likely cause of any warning on its trajectory's energy.", "known_errors": ["Against 15 barriers of small molecules on Ru, Rh, Ir and NiAl, derived from measurements (three are those of functionals that match molecular beams, one of them RPBE), the mean absolute error was 0.41 eV (46% of the mean size) in rev-vdW-DF2, 0.50 (55%) in r²SCAN+rVV10, 0.35 (39%) in optB88-vdW and 0.16 (18%) in RPBE. On average rev-vdW-DF2 put the 7 from the gas 0.56 eV (77%) too low, the 5 splittings on the surface 0.29 eV (31%) too low and the 3 recombinations 0.28 eV (22%) too high. In rev-vdW-DF2, 29 differences between them of over 0.2 eV (0.87 on average) were 58% off, and 86% had the right sign. So rev-vdW-DF2 missed our pass mark (0.2 eV and 25%, with differences under 50% off and 85% right in sign). RPBE met it. Trends between faces are barely tested. No measured case had a halogen, a precursor or a large ligand, or was on Mo or a silicide.", "A random 162 steps were searched again on PET-MAD alone, about three times as hard and from another seed. In rev-vdW-DF2 its top was over 0.1 eV lower (about 14% of a typical barrier) in 24, and that much higher in 11. Only 10 of the lower ones were converged saddles that lead to the products, and those were at most 0.5 eV lower.", "As a test of the program alone, VASP made r²SCAN+rVV10 single points on the same structures for 1099 steps of smaller fragments without spin. Its barriers differed from our DFT code's by a mean 0.004 eV (0.6% of their mean size), and by at most 0.03."], "outcome": "The top is a saddle that was converged on DFT's forces, with a negative curvature along its mode. DFT relaxations from its two sides gave the structures before and after it. Those could stop at 0.05 eV/Å, so either may be a shelf and no true minimum.", "top_above_the_reactants_eV": {"rev-vdW-DF2": 0.19, "r²SCAN+rVV10": 0.26, "optB88-vdW": 0.18, "RPBE": 0.19, "range": "0.08 eV, 39% of their mean size (0.08 eV without RPBE)"}, "reaction_energy_eV": {"rev-vdW-DF2": -1.01, "r²SCAN+rVV10": -0.97, "optB88-vdW": -1.01, "RPBE": -1.16, "range": "0.19 eV, 18% of their mean size (0.04 eV without RPBE)", "signs": "agree"}, "rates": {"about": "By transition-state theory, at kT/h over the highest in free energy of the top and the two sides, with no tunnelling, diffusion or count of equivalent paths. Where two fragments meet, a constant is per site, and is to be multiplied by both coverages. The adsorbate's atoms vibrate harmonically on a rigid slab, with imaginary modes and those under 50 cm⁻¹ raised to that, which understates the entropy of what is loosely bound.", "°C": [200, 300, 400], "forward": {"rev-vdW-DF2_zero_point_change_to_the_top_eV": -0.02, "rev-vdW-DF2_prefactor_over_the_top_at_300_°C_per_s": "5.2e+12", "log10_rate_constant_per_s": {"rev-vdW-DF2": [10.9, 11.2, 11.5], "r²SCAN+rVV10": [10.2, 10.6, 11.0], "optB88-vdW": [11.0, 11.4, 11.6], "RPBE": [10.9, 11.2, 11.5], "range": [0.8, 0.8, 0.6], "range_without_RPBE": [0.8, 0.8, 0.6]}}, "backward": {"rev-vdW-DF2_zero_point_change_to_the_top_eV": 0.02, "rev-vdW-DF2_prefactor_over_the_top_at_300_°C_per_s": "1.3e+12", "log10_rate_constant_per_s": {"rev-vdW-DF2": [-0.8, 1.4, 3.0], "r²SCAN+rVV10": [-1.1, 1.2, 2.8], "optB88-vdW": [-0.7, 1.5, 3.1], "RPBE": [-2.4, 0.1, 1.9], "range": [1.7, 1.4, 1.2], "range_without_RPBE": [0.4, 0.3, 0.3]}}}, "in_rev-vdW-DF2": {"apart": {"SiCl2N(C(CH3)(NCH3))(CH3)*": "N to 1 Sc (×2); Si to 1 Sc and 1 Si; Cl to 1 Sc", "Me-amd*": "N to 1 Sc (×2)", "SiCl2*": "Cl to 2 Sc (×2); Si to 4 Sc and 1 Si"}, "along_the_path": {"before": {"eV_against_the_top_on_the_structures_mesh": -0.18, "parting_N11–Si16_Å": 1.96, "bonded": "N to 1 Sc (×2); Si to 1 Sc and 1 Si; Cl to 1 Sc"}, "top": {"eV_against_the_top_on_the_structures_mesh": 0.0, "parting_N11–Si16_Å": 2.53, "bonded": "N to 1 Sc (×2); C to 1 Sc; Si to 1 Sc and 1 Si; Cl to 1 Sc"}, "after": {"eV_against_the_top_on_the_structures_mesh": -1.18, "parting_N11–Si16_Å": 3.7, "bonded": "N to 1 Sc (×2); Si to 2 Sc and 1 Si; Cl to 2 Sc"}}, "at_the_top": {"bonds_to_the_slab_Å": {"N5–Sc(s)": [2.19], "N11–Sc(s)": [2.23], "C12–Sc(s)": [2.8], "Si16–Sc(s)": [2.62], "Si16–Si(s)": [2.88], "Cl17–Sc(s)": [2.66]}, "own_bonds_Å": {"C1–N5": 1.46, "N5–C6": 1.32, "C6–C7": 1.51, "C6–N11": 1.36, "N11–C12": 1.47, "Si16–Cl17": 2.28, "Si16–Cl18": 2.18}, "bader_charge_e": -1.28, "bader_charges_e": {"C1": 0.32, "N5": -1.2, "C6": 1.01, "C7": 0.0, "N11": -1.19, "C12": 0.28, "Si16": 0.89, "Cl17": -0.75, "Cl18": -0.74}, "work_function_eV": {"clean": 2.93, "with_it": 3.27}, "d_band_centre_of_the_bonded_atoms_when_clean_eV": 1.38, "largest_move_of_a_slab_atom_Å": 0.22, "wavenumbers_cm-1": "156i 49 54 63 75 86 101 108 117 128 146 176 188 196 202 235 261 297 306 324 385 396 510 555 599 802 935 1002 1018 1062 1069 1098 1120 1143 1328 1357 1381 1396 1400 1410 1416 1439 1449 1474 1514 2841 2879 2929 2932 2952 2967 2987 2999 3075", "structure_Å": "C1 0.00 0.00 3.00; H2 0.68 0.51 2.29; H3 0.63 -0.42 3.80; H4 -0.66 0.78 3.42; N5 -0.73 -1.04 2.27; C6 -1.51 -1.87 2.93; C7 -1.83 -1.69 4.39; H8 -1.47 -2.55 4.97; H9 -2.92 -1.63 4.54; H10 -1.38 -0.78 4.81; N11 -2.02 -2.95 2.28; C12 -3.11 -3.68 2.95; H13 -3.42 -4.53 2.29; H14 -4.00 -3.04 3.10; H15 -2.82 -4.14 3.90; Si16 -0.12 -4.61 2.09; Cl17 1.63 -3.24 2.61; Cl18 -0.46 -5.14 4.18; Sc(s) -0.30 -0.78 0.13; Sc(s) -2.65 -3.42 0.19; Si(s) -0.03 -3.44 -0.54; Sc(s) 0.14 -6.15 -0.01; Sc(s) 2.60 -3.45 0.14"}}, "notes": ["Past the top further bonds part, to give Me-amd* + SiCl* + Cl*, so the path doesn't end at the equation's products, and any backward rate follows only from detailed balance."], "run_times": ["a search for a fragment's poses with the learned potential PET-MAD (82 atoms): 980 s on 16 vCPUs (AMD EPYC).", "a search for a step's saddles with the learned potential PET-MAD (82 atoms): 1,981 s on 16 vCPUs (Intel Xeon).", "rev-vdW-DF2 search for a saddle and its ends in our DFT code, with the learned potential PET-MAD choosing the steps (82 atoms): 1,644 s on 16 vCPUs (AMD EPYC).", "rev-vdW-DF2 relaxation of a slab in our DFT code (64 atoms): 66 s on 16 vCPUs (Intel Xeon).", "rev-vdW-DF2 single point on a slab in our DFT code, with a search for lower electronic states, 3 runs (64 to 82 atoms): 26 to 564 s each on 16 vCPUs (AMD EPYC, Intel Xeon).", "r²SCAN+rVV10 single point on a slab in our DFT code, with a search for lower electronic states, 2 runs (64 to 82 atoms): 99 to 375 s each on 16 vCPUs (AMD EPYC, Intel Xeon).", "optB88-vdW single point on a slab in our DFT code, with a search for lower electronic states, 2 runs (64 to 82 atoms): 34 to 52 s each on 16 vCPUs (AMD EPYC).", "RPBE single point on a slab in our DFT code, with a search for lower electronic states, 2 runs (64 to 82 atoms): 48 to 60 s each on 16 vCPUs (Intel Xeon).", "searches for saddles and their ends with a learned potential, and not DFT (82 atoms): 33 s on one shared H100.", "rev-vdW-DF2 force constants of an adsorbate by finite differences in our DFT code, 3 runs (82 atoms): 541 to 630 s each on 16 vCPUs (AMD EPYC, Intel Xeon)."]}